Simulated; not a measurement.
{"formula": "LaIr2Ga9", "space_group": "P6/mmm", "property": "magnetic ground state among collinear orders", "method": {"name": "r²SCAN", "program": "dft", "known_error": "On metals with no moment on V to Ni or in an f shell in our tests, it told rightly whether a magnet has a net moment or is an antiferromagnet in 4 of 7, gave moments to 7 of 18 that have no magnetic order, and made weak magnets' moments several times too large. Its competing phases and elements may have used any of our builds. Put on one zero, their energies agreed within 0.13 meV per atom in nine of ten, but about one magnetic run in fifty ended in another state."}, "notes": ["The moments are spins alone, and a site's is that within a sphere whose radius is about 0.4 of its atom's shortest bond.", "The values with spin–orbit coupling rest on a further run, with no atom moved and the spins started along c. All the others leave it out.", "The polarisation is averaged over about 0.1 eV."], "caution": "Some of these results are doubtful; see the notes after them.", "values": {"magnetic_order": "ferromagnetic", "kind_of_order_is_decided_in_this_method": false, "net_moment_μB_per_formula_unit": 0.18, "magnetisation_T": 0.009, "site_moments_μB": {"La": 0.1}, "spin_polarisation_at_fermi_level_percent": 19, "with_spin_orbit": {"net_spin_moment_μB_per_formula_unit": 0.25}, "without_it_on_the_same_k_points": {"net_spin_moment_μB_per_formula_unit": 0.25}, "list_of_orders": [{"order": "parallel spins", "energy_meV_per_magnetic_atom": 0}, {"order": "no moments", "energy_meV_per_magnetic_atom": 7.4}]}, "structure": {"cell": {"a": 8.121, "c": 3.875}, "sites": [["La", "1a", 0, 0, 0], ["Ir", "2c", "1/3", "2/3", 0], ["Ga", "3f", 0.5, 0, 0], ["Ga", "6m", 0.2011, 0.4022, 0.5]], "relaxed_in": "r²SCAN", "starting_structure": "a calculated one from the Alexandria database"}, "ground_state": {"method": "r²SCAN", "program": "dft", "energy_above_hull_meV_per_atom": 100}, "notes_on_the_results": {"notes": ["By their coarse meshes of k-points, the list's energies can be several meV off.", "The magnetic order is undecided, since the lowest states are too close to rank with confidence. The values are for one of them. DFT often gives a metal weak moments that the real one lacks, so this one's may not be real.", "This is the lowest state found from five collinear starts. The list's distances and energies, per La, are from rougher runs with fewer k-points, on the structure relaxed from parallel spins. With the full k-points, and relaxed only where that promised a gain, the best other state lies within 0.1 meV per La of it."]}}